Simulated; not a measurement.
{"material": "amorphous SiO₂/largely crystalline HfO₂ with an oxide layer of 75% Mo and 25% P", "family": "dipole layers between amorphous silica and largely crystalline hafnia", "design": {"dopant": "Mo", "codopant": "P", "share": 25}, "added_cations_1e14_per_cm2": {"Mo": 5.44, "P": 1.81}, "method": "Learned potentials made this structure. NEP89 quenched the two films, and PET-MAD relaxed them, and then, with every mass set to 25 u, melted the middle of the stack at 5000 K, held it at 3200 K for 4.5 ps, cooled it to 1400 K in 9 ps and then to 100 K, and relaxed it. r²SCAN at 500 eV (PAW, Γ point, dipole correction) then relaxed it for up to 12 steps, towards 0.12 eV/Å. Atoms tagged 0 stayed where the potentials put them, and those tagged 2 moved as one body. The undoped stacks' and crystalline oxides' values were calculated beforehand in the DFT code, with the same PAW files. A threshold shift is the vacuum step of a blank, which is the same stack with a layer of HfO₂, less this stack's. In trials with P alone, no chain of bonds joined the silica to the hafnia in 3 of 16 cells. The shift of such a cell is that of two separate faces with the oxide between them, and not of a bonded gate stack.", "check_against_measurements": "This method missed its check: for six elements, differences between mean shifts were 0.32 V off, where 0.25 was allowed and predicting no change gives 0.44. That supports a large change's direction, and not its size. The other quantities are unchecked. No measured shift was compared for Mo. No measured shift was compared for P.", "limits": "There is no silicon channel, gate metal or fixed charge, and the layer was put at the interface by hand. The potentials have no explicit long-range electrostatics. PET-MAD's energies favour large dipoles more than r²SCAN's do, so it probably exaggerates differences between layers. The slab's free faces can set its gap. The melt's height is fixed by an assumed volume for each oxide, which the added thickness mostly repeats.", "note": "This is one small glass. Its step scatters from glass to glass by 0.6 to 1.2 V, depending on the layer, so only the mean of many is a prediction. A state's shares are as the DFT code divides it among the atoms, and another division would give other shares.", "zero_of_the_shifts": "The blank only adds HfO₂ to HfO₂, which should shift nothing, yet its vacuum step lies 0.26 ± 0.05 V from that of the stack with no layer, for an unknown cause. So the zero of these shifts is unsure by about that much, and those from the blank were mostly more negative than the measured ones. This layer's mean shift is negative from the blank and positive from the stack with no layer, so the calculation doesn't show which way it moves a threshold.", "r2SCAN": {"vacuum_step_hafnia_less_silica_eV": -1.727, "slab_gap_eV": 2.369, "highest_filled_state_shares": {"O": 0.95, "Si": 0.0, "Hf": 0.01, "Mo": 0.0, "P": 0.04}, "lowest_empty_state_shares": {"O": 0.38, "Si": 0.0, "Hf": 0.03, "Mo": 0.59, "P": 0.0}, "threshold_shift_V": -0.659, "largest_force_left_eV_per_angstrom": 0.068, "dopants": {"Mo": {"effective_coordination_number": 4.21, "oxygen_bond_angstrom": 1.809, "share_of_its_oxygens_on_Si": 0.15, "share_of_its_oxygens_on_Hf": 0.46}, "P": {"effective_coordination_number": 3.82, "oxygen_bond_angstrom": 1.537, "share_of_its_oxygens_on_Si": 0.0, "share_of_its_oxygens_on_Hf": 0.38}}, "Si_O_Si_bridges": 46, "oxygens_on_one_Si": 4, "O_O_bonds": 0}, "structure_from_the_learned_potentials": {"cell_angstrom": [10.5, 10.5, 31.0], "elements": "O Si Si Si O O O Si O O O Si Si O Si O Si Si Si O Si O O Si O O O Si Si O O O O O Si O O Si O O Si O O O O Si O O Si O O O O Si O Si O O O Si Si O O Si O O O O O O O O Hf O O Hf O O O O Hf O O Hf Hf O Hf O O O Hf O Hf O O O O O Hf O Hf O O O Hf O O Hf O O Hf Hf O O Hf O O O O Hf Hf O O O O Hf O Hf O O Hf O O O Hf O O O Hf O Hf O O Hf O O O O Mo O O Mo O O O O O P O O Mo O O O O P O O O O O Mo Mo Mo O", "tags": "1110001111100100011011100101100111000101100000110010101100000111001000012121221112122112221111122121211122121111212222112211112222121122222211211111111111111111111111111111111", "positions_angstrom": [[7.307, 9.825, 15.359], [4.199, 4.657, 11.368], [6.696, 6.965, 9.234], [1.159, 3.825, 6.114], [6.919, 7.622, 6.129], [6.469, 1.469, 6.351], [10.365, 4.222, 10.161], [9.806, 3.957, 11.698], [10.182, 10.422, 12.597], [7.799, 0.566, 11.367], [4.077, 9.005, 11.19], [8.874, 3.632, 6.439], [10.361, 4.846, 8.614], [6.946, 10.305, 20.012], [3.841, 4.795, 5.918], [1.033, 4.197, 7.7], [7.846, 0.888, 7.028], [7.093, 1.153, 10.018], [4.247, 10.326, 10.235], [4.77, 3.497, 5.518], [7.133, 4.355, 10.762], [9.993, 0.92, 10.159], [2.242, 9.816, 13.433], [8.081, 8.376, 7.013], [1.217, 0.791, 8.35], [8.36, 4.662, 11.768], [1.856, 8.238, 7.531], [3.511, 10.404, 14.306], [0.578, 10.423, 9.541], [8.982, 2.022, 6.732], [10.392, 9.069, 8.983], [5.79, 4.604, 11.625], [6.008, 7.515, 10.56], [9.469, 3.637, 15.879], [2.26, 1.358, 7.248], [3.602, 4.779, 7.517], [3.718, 9.927, 8.741], [9.337, 0.925, 11.639], [2.317, 4.683, 5.325], [7.118, 2.801, 10.208], [3.215, 1.999, 12.31], [7.567, 8.204, 8.573], [1.594, 2.268, 6.099], [10.159, 4.002, 5.488], [4.715, 6.122, 5.596], [6.066, 3.047, 6.402], [3.73, 6.214, 11.265], [5.741, 0.317, 9.949], [0.318, 7.854, 8.007], [0.245, 6.421, 8.78], [1.538, 9.973, 10.796], [8.157, 9.908, 6.472], [1.637, 1.629, 12.28], [4.162, 3.597, 8.459], [9.486, 2.438, 12.132], [4.696, 7.531, 11.496], [7.372, 3.883, 5.877], [3.384, 2.216, 8.06], [7.768, 0.681, 8.614], [3.17, 9.232, 7.365], [5.41, 7.195, 6.606], [3.921, 3.97, 9.951], [7.325, 5.512, 9.621], [1.289, 0.023, 12.334], [5.585, 6.609, 8.121], [2.811, 0.039, 6.471], [3.737, 1.173, 11.009], [9.612, 7.793, 6.886], [8.996, 4.578, 7.762], [4.389, 8.449, 6.674], [5.712, 3.369, 7.973], [5.136, 7.3, 13.025], [4.221, 0.052, 25.246], [9.321, 7.792, 17.184], [5.694, 0.053, 23.861], [3.224, 0.139, 21.604], [2.929, 8.81, 25.618], [8.214, 7.051, 23.667], [7.195, 8.428, 17.965], [6.976, 8.748, 22.059], [0.69, 1.747, 20.142], [8.217, 3.552, 23.668], [9.854, 0.323, 20.463], [4.222, 3.553, 25.249], [6.806, 5.305, 24.153], [4.307, 8.953, 21.242], [0.414, 5.248, 20.464], [5.689, 7.054, 23.859], [0.122, 1.802, 25.669], [0.122, 8.804, 25.672], [1.84, 3.665, 17.81], [10.035, 3.272, 20.82], [8.127, 3.712, 21.466], [7.421, 1.844, 22.058], [1.851, 5.256, 22.012], [2.968, 0.054, 23.661], [5.369, 8.801, 25.674], [1.832, 8.826, 22.006], [9.473, 3.552, 25.249], [0.586, 1.918, 14.63], [1.555, 5.307, 24.147], [1.752, 1.851, 22.003], [6.099, 5.945, 17.959], [0.242, 2.351, 18.221], [1.559, 1.805, 24.146], [0.438, 7.056, 23.856], [8.459, 5.53, 17.164], [6.809, 1.803, 24.154], [4.283, 1.806, 21.453], [3.044, 2.037, 17.687], [5.754, 8.844, 19.746], [8.197, 7.038, 21.582], [5.693, 3.554, 23.862], [7.001, 5.288, 22.068], [1.558, 8.805, 24.145], [0.442, 0.054, 23.856], [0.12, 5.304, 25.672], [5.367, 5.304, 25.675], [2.035, 3.536, 19.945], [3.253, 3.478, 21.593], [9.471, 7.053, 25.249], [8.22, 0.047, 23.669], [4.177, 5.271, 21.009], [1.935, 0.068, 20.071], [7.812, 2.504, 19.573], [8.143, 10.452, 21.535], [2.966, 3.555, 23.665], [9.476, 0.051, 25.248], [8.18, 5.305, 25.623], [8.182, 1.805, 25.624], [0.504, 8.93, 20.354], [2.926, 5.309, 25.618], [10.133, 9.604, 16.094], [9.484, 8.689, 21.659], [6.807, 8.803, 24.152], [2.962, 7.062, 23.663], [0.441, 3.555, 23.857], [2.93, 1.806, 25.618], [4.218, 7.055, 25.247], [5.37, 1.803, 25.675], [3.083, 7.098, 21.437], [6.836, 7.078, 20.006], [8.18, 8.802, 25.625], [9.029, 3.662, 18.03], [3.438, 3.615, 12.357], [8.324, 4.946, 19.517], [0.307, 4.869, 18.422], [0.185, 4.408, 13.032], [4.837, 5.528, 19.079], [1.504, 7.045, 20.227], [9.535, 5.504, 21.837], [4.222, 0.7, 17.239], [5.439, 1.158, 16.192], [6.738, 7.208, 15.326], [9.44, 7.163, 19.671], [5.746, 3.868, 19.651], [5.47, 1.628, 18.716], [0.302, 8.427, 16.944], [0.644, 9.023, 18.319], [3.823, 1.385, 13.681], [8.102, 6.68, 18.424], [3.549, 4.879, 18.092], [3.099, 10.498, 15.898], [7.618, 8.526, 13.042], [4.608, 9.741, 18.268], [6.467, 2.735, 18.789], [8.335, 0.501, 17.599], [4.195, 7.184, 19.51], [1.267, 7.548, 16.299], [1.673, 4.122, 15.796], [7.024, 3.267, 17.468], [6.314, 8.302, 14.092], [0.321, 3.562, 14.749], [8.285, 9.548, 16.755], [4.862, 9.559, 14.26]]}, "structure_after_r2SCAN": {"cell_angstrom": [10.5, 10.5, 31.0], "elements": "O Si Si Si O O O Si O O O Si Si O Si O Si Si Si O Si O O Si O O O Si Si O O O O O Si O O Si O O Si O O O O Si O O Si O O O O Si O Si O O O Si Si O O Si O O O O O O O O Hf O O Hf O O O O Hf O O Hf Hf O Hf O O O Hf O Hf O O O O O Hf O Hf O O O Hf O O Hf O O Hf Hf O O Hf O O O O Hf Hf O O O O Hf O Hf O O Hf O O O Hf O O O Hf O Hf O O Hf O O O O Mo O O Mo O O O O O P O O Mo O O O O P O O O O O Mo Mo Mo O", "tags": "1110001111100100011011100101100111000101100000110010101100000111001000012121221112122112221111122121211122121111212222112211112222121122222211211111111111111111111111111111111", "positions_angstrom": [[7.301, 10.433, 15.03], [4.196, 4.756, 11.352], [6.681, 6.993, 9.235], [1.159, 3.825, 6.114], [6.919, 7.622, 6.129], [6.469, 1.469, 6.351], [10.353, 4.226, 10.134], [9.8, 4.05, 11.66], [10.174, 10.54, 12.642], [7.813, 0.707, 11.375], [4.099, 9.128, 11.221], [8.874, 3.632, 6.439], [10.361, 4.846, 8.614], [7.177, 11.301, 19.729], [3.841, 4.795, 5.918], [1.033, 4.197, 7.7], [7.846, 0.888, 7.028], [7.105, 1.222, 10.004], [4.236, 10.41, 10.206], [4.77, 3.497, 5.518], [7.12, 4.404, 10.756], [10.005, 0.961, 10.17], [2.233, 10.002, 13.524], [8.081, 8.376, 7.013], [1.217, 0.791, 8.35], [8.341, 4.711, 11.767], [1.856, 8.238, 7.531], [3.5, 10.668, 14.342], [0.568, 10.433, 9.554], [8.982, 2.022, 6.732], [10.392, 9.069, 8.983], [5.781, 4.658, 11.628], [5.99, 7.567, 10.554], [9.56, 4.32, 15.716], [2.26, 1.358, 7.248], [3.602, 4.779, 7.517], [3.718, 9.927, 8.741], [9.353, 1.033, 11.651], [2.317, 4.683, 5.325], [7.124, 2.871, 10.172], [3.197, 2.098, 12.194], [7.567, 8.204, 8.573], [1.594, 2.268, 6.099], [10.159, 4.002, 5.488], [4.715, 6.122, 5.596], [6.066, 3.047, 6.402], [3.75, 6.321, 11.329], [5.733, 0.415, 9.98], [0.318, 7.854, 8.007], [0.245, 6.421, 8.78], [1.504, 10.005, 10.846], [8.157, 9.908, 6.472], [1.63, 1.717, 12.284], [4.162, 3.597, 8.459], [9.556, 2.542, 12.157], [4.712, 7.648, 11.527], [7.372, 3.883, 5.877], [3.384, 2.216, 8.06], [7.768, 0.681, 8.614], [3.17, 9.232, 7.365], [5.41, 7.195, 6.606], [3.945, 4.077, 9.926], [7.327, 5.558, 9.625], [1.278, 0.118, 12.367], [5.585, 6.609, 8.121], [2.811, 0.039, 6.471], [3.636, 1.289, 10.852], [9.612, 7.793, 6.886], [8.996, 4.578, 7.762], [4.389, 8.449, 6.674], [5.712, 3.369, 7.973], [5.17, 7.522, 13.067], [4.416, 1.108, 25.019], [9.44, 8.78, 16.936], [5.888, 1.11, 23.634], [3.402, 1.181, 21.376], [3.124, 9.866, 25.391], [8.408, 8.108, 23.439], [7.305, 9.35, 17.718], [7.141, 9.798, 21.817], [0.878, 2.795, 19.929], [8.412, 4.609, 23.44], [10.038, 1.393, 20.284], [4.416, 4.609, 25.021], [7.0, 6.362, 23.925], [4.479, 9.99, 21.043], [0.612, 6.275, 20.231], [5.883, 8.11, 23.631], [0.317, 2.859, 25.442], [0.317, 9.86, 25.444], [2.03, 4.676, 17.578], [10.183, 4.311, 20.57], [8.288, 4.755, 21.225], [7.585, 2.889, 21.827], [2.04, 6.31, 21.779], [3.163, 1.11, 23.433], [5.564, 9.858, 25.447], [2.009, 9.882, 21.782], [9.668, 4.609, 25.022], [0.861, 2.54, 14.705], [1.75, 6.364, 23.92], [1.947, 2.904, 21.782], [6.286, 6.919, 17.761], [0.419, 3.357, 18.021], [1.753, 2.861, 23.918], [0.632, 8.112, 23.629], [8.716, 6.488, 16.948], [7.003, 2.859, 23.927], [4.464, 2.842, 21.218], [3.146, 2.989, 17.446], [5.949, 9.852, 19.571], [8.369, 8.079, 21.35], [5.888, 4.61, 23.634], [7.183, 6.334, 21.841], [1.752, 9.862, 23.917], [0.637, 1.111, 23.628], [0.315, 6.361, 25.444], [5.562, 6.36, 25.447], [2.221, 4.565, 19.727], [3.447, 4.512, 21.369], [9.666, 8.11, 25.021], [8.414, 1.103, 23.441], [4.361, 6.311, 20.801], [2.11, 1.108, 19.841], [7.94, 3.502, 19.326], [8.309, 11.507, 21.287], [3.161, 4.612, 23.437], [9.671, 1.107, 25.02], [8.374, 6.362, 25.395], [8.377, 2.862, 25.396], [0.679, 10.0, 20.134], [3.121, 6.365, 25.39], [10.168, 10.631, 15.86], [9.65, 9.729, 21.399], [7.002, 9.86, 23.924], [3.156, 8.119, 23.435], [0.636, 4.612, 23.629], [3.124, 2.862, 25.39], [4.413, 8.111, 25.02], [5.565, 2.859, 25.447], [3.252, 8.149, 21.201], [7.002, 8.08, 19.799], [8.374, 9.859, 25.397], [9.18, 4.621, 17.819], [3.377, 3.717, 12.294], [8.438, 5.954, 19.278], [0.478, 5.855, 18.208], [0.233, 4.701, 12.856], [5.004, 6.541, 18.88], [1.666, 8.105, 19.996], [9.712, 6.548, 21.575], [4.278, 1.599, 17.033], [5.453, 1.998, 15.918], [6.992, 7.704, 15.247], [9.568, 8.151, 19.41], [5.875, 4.862, 19.435], [5.591, 2.643, 18.448], [0.382, 9.5, 16.723], [0.662, 10.114, 18.103], [3.953, 1.476, 13.478], [8.268, 7.643, 18.179], [3.718, 5.898, 17.867], [3.124, 11.189, 15.865], [7.482, 8.954, 12.844], [4.757, 10.742, 18.151], [6.59, 3.738, 18.54], [8.176, 1.48, 17.144], [4.362, 8.204, 19.288], [1.408, 8.674, 16.105], [1.766, 4.991, 15.565], [7.151, 4.299, 17.238], [6.316, 8.667, 14.03], [0.456, 4.158, 14.646], [8.299, 10.461, 16.436], [4.765, 9.71, 14.514]]}, "run_times": ["melt and quench of 2 cells with the learned potential PET-MAD, 64 runs (175 atoms): 2,249 to 5,786 s each on 4 vCPUs (AMD EPYC, Intel Xeon).", "r²SCAN relaxation, 127 runs (175 atoms): 171 to 1,363 s each on 16 vCPUs (AMD EPYC, Intel Xeon).", "HSE06 single point, 3 runs (175 atoms): 626 to 751 s each on 16 vCPUs (AMD EPYC).", "r²SCAN relaxation (175 atoms): 1,046 s on 16 vCPUs (Intel Xeon)."]}